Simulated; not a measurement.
{"formula": "WRhPdPt", "space_group": "P4mm", "property": "optical response and colour of a metal", "method": {"name": "r²SCAN", "program": "dft", "known_error": "In our tests on 21 metals, its reflectance near 633 nm missed the measured one by 4 percentage points in the median, but by 19 to 28 in copper, TiN and AuAl₂, and in an earlier test by 38 in VN."}, "notes": ["The spectrum is that of independent particles, without local fields or spin–orbit coupling. The free electrons' damping isn't calculated, but taken as 0.1 eV. The transitions between bands are smeared by 0.1 eV, and their lifetimes, which would smooth peaks and dips, are left out.", "A reflectance is a flat surface's at normal incidence, and the colour is that of its mirror reflection in daylight. They and ε are means over polarisations. The film is free-standing and has that mean ε, and the sunlight is AM1.5G. The sphere is far smaller than the wavelength, and a value for a range is a mean over photon energy.", "The lowest plasmon is taken as the first energy at which ε₁ rises through zero with an ε₂ under 2, or under 5 if that zero is sharp."], "structure": {"cell": {"a": 2.763, "c": 7.815}, "sites": [["W", "1a", 0, 0, 0], ["Rh", "1b", 0.5, 0.5, 0.2299], ["Pd", "1a", 0, 0, 0.4886], ["Pt", "1b", 0.5, 0.5, 0.7533]], "relaxed_in": "r²SCAN", "starting_structure": "a calculated one from the Alexandria database"}, "values": {"unscreened_plasma_energy_of_free_electrons_eV": 6.96, "least_unscreened_plasma_energy_over_polarisations_eV": 4.3, "polarisation_of_plasmon_and_onset": "across c", "lowest_plasmon_eV": null, "interband_onset_eV": null, "reflectance_percent": {"450 nm": 65, "550 nm": 65, "633 nm": 63, "650 nm": 65}, "permittivity_at_633_nm": {"ε1": -6.7, "ε2": 28}, "interband_ε2": {"0.5 eV": 96, "0.75 eV": 66, "1 eV": 44, "1.25 eV": 37, "1.5 eV": 37, "2 eV": 28, "3 eV": 20, "5 eV": 7.3}, "plasmonic_quality_−ε1/ε2_at_633_nm": 0.24, "colour_CIELAB": {"L*": 84, "a*": -2, "b*": 0, "C*": 2}, "sunlight_absorbed_by_an_opaque_piece_percent": 28, "daylight_through_a_10_nm_film_percent": 13, "width_of_hyperbolic_range_eV": 0.0, "absorption_of_a_small_sphere_in_water_um2_per_um3": {"400 to 700 nm": 9.9, "700 to 1350 nm": 3.0}, "mean_interband_ε2_from_800_to_2500_nm": 52}, "ground_state": {"method": "r²SCAN", "program": "dft", "energy_above_hull_meV_per_atom": 63, "magnetic_order": "none"}, "notes_on_the_results": {"notes": ["The free electrons' plasma energy is 6.96 eV (8.0 across c and 4.3 along c). The plasmon is given for light polarised across c, where the crystal conducts best. That polarisation's ε₁ first rises through zero at 11.64 eV, but with an ε₂ of 2.3 that is too damped to count as a plasmon. With such a loss a zero counts only if its width is under a fifth of its energy, and this one's width is 4.34 eV. That polarisation has no plasmon up to 24 eV.", "For light polarised across c, the ε₂ of the transitions between bands is already over 1 at 0.3 eV, the lowest energy that is looked at, so no onset is given.", "The absorption of a small sphere of it in water has no strong, clear peak between 0.5 and 5 eV, but rises to 69 μm² per μm³ by 5 eV. The sphere's plasmon needs ε₁ near −3.5 and a small ε₂.", "From 1.19 eV to 1.44 eV, ε₁ is negative for one polarisation and positive for another, and that is the widest of several such stretches. But to count as hyperbolic it has to be larger in size than ε₂ in both, and no such range is 0.05 eV wide. Within that stretch it comes nearest at 1.32 eV, where ε is −30 + 34i across c and 5.9 + 51i along c."]}, "run_times": {"this_property": ["r²SCAN single point with independent-particle optics (4 atoms, 968 k-points, 484-point k-mesh for the optics, 74 bands, k·p interpolation between the k-points): 29 s on 4 vCPUs (AMD EPYC)."]}}